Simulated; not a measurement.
{"formula": "KInS2", "space_group": "C2/c", "property": "relaxed structure and ground state", "method": {"name": "r²SCAN+D4", "program": "dft", "in_general": "The crystal is relaxed with density functional theory in a plane-wave PAW code, using r²SCAN+D4, with spin. That is r²SCAN, a meta-GGA functional, with the D4 correction for dispersion forces. DFT starts from a learned potential's guess (PET-MAD or PET-OMat) where that lies near the starting structure, and from the starting structure too where the guess goes far. A few collinear magnetic orders are tried wherever a moment survives, and the relaxation keeps the starting symmetry unless such an order lowers it. All this is at 0 K, for perfectly ordered crystals, without zero-point energy, spin–orbit coupling or a Hubbard U. D4 adds an attraction between pairs of atoms, whose strength goes by their elements, their numbers of neighbours and their estimated charges, and a term for triples. For many elements the pairs' strength can change abruptly with the number of neighbours, which put steps of up to 40 meV per atom in the energies of their measured crystals as we scaled the cells. Such steps turned up with Be, Na, Mg, K, Ca, Cr, Mn, Fe, Co, Ni, Rb, Sr, Tc, Ru, Pd, In, Sn, Cs, Ba, Eu, Re, Os, Tl and Pb, though seldom with some of them. Smaller ones, of up to about 7 meV per atom, also turned up with some of the other elements, most often Mo and W."}, "notes": ["The dispersion term of r²SCAN+D4 can change abruptly with an atom's number of neighbours. As we scaled measured crystals' cells, this put steps of up to 12 meV per atom in the energies of some with K, and of up to 8 meV per atom in the energies of some with In. We didn't check this crystal or its elements' references for such a step. One could make its cell and energy wrong."], "values": {"volume_Å3_per_atom": 27.97, "density_g_per_cm3": 3.24, "formation_energy_eV_per_atom": -1.161, "band_gap_eV": 2.69, "least_direct_gap_eV": 2.69, "magnetic_order": "none"}, "structure": {"cell": {"a": 11.028, "b": 11.026, "c": 15.017, "beta": 101.4}, "sites": [["K", "8f", 0.0391, 0.1941, 0.382], ["K", "8f", 0.2104, 0.4479, 0.1191], ["In", "8f", 0.0997, 0.1845, 0.655], ["In", "8f", 0.1491, 0.4327, 0.8473], ["S", "4e", 0, 0.4322, 0.25], ["S", "4e", 0, 0.9511, 0.25], ["S", "8f", 0.0447, 0.3148, 0.9487], ["S", "8f", 0.2013, 0.0632, 0.553], ["S", "8f", 0.2395, 0.1936, 0.2457]], "relaxed_in": "r²SCAN+D4", "starting_structure": "a measured one from the Crystallography Open Database", "before_relaxation": {"space_group": "C2/c", "cell": {"a": 11.003, "b": 10.995, "c": 15.021, "beta": 100.6}, "sites": [["K", "8f", 0.0342, 0.1874, 0.384], ["K", "8f", 0.2168, 0.4382, 0.1165], ["In", "8f", 0.1004, 0.1885, 0.6552], ["In", "8f", 0.1478, 0.4361, 0.8448], ["S", "4e", 0, 0.4284, 0.25], ["S", "4e", 0, 0.9487, 0.25], ["S", "8f", 0.0485, 0.3129, 0.9464], ["S", "8f", 0.2017, 0.0643, 0.5557], ["S", "8f", 0.2403, 0.1879, 0.2494]]}}, "measured": ["Measured at an unlisted temperature: a = 11.003 Å, b = 10.995 Å, c = 15.021 Å and β = 100.60° (Eisenmann and Hofmann, Zeitschrift für Kristallographie 195, 318, 1991; COD 8104474). The relaxed volume is 0.2% larger. In the measured cell, the relaxed fractional coordinates put every atom within 0.14 Å of its measured place."], "notes_on_the_results": {"notes": ["Relaxed KInS₂: space group C2/c, 32 atoms in the primitive cell, 27.97 Å³ per atom, 3.24 g/cm³", "Neighbours: K1 has 7 S (6 at 3.16 to 3.31 and 1 at 3.90 Å) and 3 K (1 at 3.88, 1 at 3.89 and 1 at 3.92 Å) [1 more S at 4.13 Å]. K2 has 7 S (6 at 3.19 to 3.40 and 1 at 3.83 Å) [1 more S at 4.22 Å]. In1 and In2 have 4 S at 2.46 to 2.48 Å [InS₄ tetrahedron, angles 104 to 114°]. S1, S2 and S5 have 2 In at 2.47 to 2.48 Å (105 to 106° apart) and 4 K at 3.27 to 3.40 Å. S3 and S4 have 2 In at 2.46 Å (104 to 106° apart) and 3 K (2 at 3.16 to 3.20 and 1 at 3.83 to 3.90 Å). The shortest K–In distance is 3.85 Å and In–In 3.87 Å.", "Formation energy: −1.161 eV per atom, from bcc K (space group Im-3m), fcc In (space group Fm-3m, not its usual form) and orthorhombic S₈ (space group Fddd).", "Magnetism: no moments survive from a start with parallel spins.", "Band gap (r²SCAN+D4): 2.69 eV, direct, at Γ. The valence bands are as high at a point near k = (0.12, 0.13, −0.04), to within 0.01 eV. Here k is in the reciprocal axes of the conventional cell."]}, "run_times": {"this_calculation": ["The learned potential PET-MAD, first guess at the structure, which DFT may not use (32 atoms): 13 s on 4 vCPUs (AMD EPYC).", "r²SCAN+D4 single point, 2 runs (32 atoms): 11 s (12 k-points, spin-polarised) and 19 s (48 k-points) on 16 vCPUs.", "r²SCAN+D4 relaxation (32 atoms, 12 k-points, 7 steps): 13 s on 16 vCPUs (AMD EPYC).", "r²SCAN+D4 single point with band energies, 5 runs (32 atoms, 12 k-points): from 8 s (bands at 6 k-points) to 27 s (bands at 15 k-points) on 16 vCPUs, summing to 74 s.", "Together these used 32 vCPU-minutes."]}}